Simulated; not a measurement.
{"material": "amorphous SiO₂/largely crystalline HfO₂ with an oxide layer of 75% Lu and 25% Gd", "family": "dipole layers between amorphous silica and largely crystalline hafnia", "design": {"dopant": "Lu", "codopant": "Gd", "share": 25}, "added_cations_1e14_per_cm2": {"Gd": 1.81, "Lu": 5.44}, "method": "Learned potentials made this structure. NEP89 quenched the two films, and PET-MAD relaxed them, and then, with every mass set to 25 u, melted the middle of the stack at 5000 K, held it at 3200 K for 4.5 ps, cooled it to 1400 K in 9 ps and then to 100 K, and relaxed it. r²SCAN in VASP at 420 eV (PAW, Γ point, dipole correction) then relaxed it for up to 12 steps, towards 0.12 eV/Å. Atoms tagged 0 stayed where the potentials put them, and those tagged 2 moved as one body. A threshold shift is the vacuum step of a blank, which is the same stack with a layer of HfO₂, less this stack's. The learned potential is poor for open 4f shells, so it melted Y in place of Gd, and only the DFT relaxation tells the two apart. There Gd is trivalent, with its 4f electrons held in the core, so their levels are left out of the gap. Our DFT code has no PAW file of Eu, Gd or Yb with 4f in the core, so VASP calculated these cells. The undoped ones are our DFT code's.", "check_against_measurements": "This method missed its check: for six elements, differences between mean shifts were 0.32 V off, where 0.25 was allowed and predicting no change gives 0.44. That supports a large change's direction, and not its size. The other quantities are unchecked. Measured with Gd alone, in other stacks: about −0.35 V from a cap of unknown dose, though +0.11 V without the gate's silicon overlayer (Caraveo-Frescas et al., Applied Physics Letters, 2012). No measured shift was compared for Lu.", "limits": "There is no silicon channel, gate metal or fixed charge, and the layer was put at the interface by hand. The potentials have no explicit long-range electrostatics. PET-MAD's energies favour large dipoles more than r²SCAN's do, so it probably exaggerates differences between layers. The slab's free faces can set its gap. The melt's height is fixed by an assumed volume for each oxide, which the added thickness mostly repeats.", "note": "This is one small glass. Its step scatters from glass to glass by 0.6 to 1.2 V, depending on the layer, so only the mean of many is a prediction. A state's shares are of its weight inside VASP's PAW spheres, and another division would give other shares.", "zero_of_the_shifts": "The blank only adds HfO₂ to HfO₂, which should shift nothing, yet its vacuum step lies 0.26 ± 0.05 V from that of the stack with no layer, for an unknown cause. So the zero of these shifts is unsure by about that much, and those from the blank were mostly more negative than the measured ones.", "threshold_shift_of_all_cells_V": {"mean": -0.373, "standard_error": 0.072, "cells": 128, "mean_from_the_stack_with_no_layer": -0.108}, "r2SCAN": {"vacuum_step_hafnia_less_silica_eV": -1.411, "slab_gap_eV": 4.374, "highest_filled_state_shares": {"Si": 0.01, "O": 0.98, "Hf": 0.0, "Lu": 0.01, "Gd": 0.0}, "lowest_empty_state_shares": {"Si": 0.0, "O": 0.15, "Hf": 0.85, "Lu": 0.0, "Gd": 0.0}, "threshold_shift_V": -0.442, "largest_force_left_eV_per_angstrom": 0.936, "dopants": {"Gd": {"effective_coordination_number": 5.54, "oxygen_bond_angstrom": 2.288, "share_of_its_oxygens_on_Si": 0.25, "share_of_its_oxygens_on_Hf": 0.83}, "Lu": {"effective_coordination_number": 4.99, "oxygen_bond_angstrom": 2.167, "share_of_its_oxygens_on_Si": 0.68, "share_of_its_oxygens_on_Hf": 0.4}}, "Si_O_Si_bridges": 39, "oxygens_on_one_Si": 18, "O_O_bonds": 0}, "structure_from_the_learned_potentials": {"cell_angstrom": [10.5, 10.5, 29.0], "elements": "Si Si Si O O O O O Si O O O O O O O O O Si O Si O O O Si O O O O O Si O Si O O Si Si O Si Si Si O O O Si O O O Si O O Si O Si Si O O O O O O O O Si O O O Si Si O Si Si Hf O O Hf Hf O Hf O O O O O O Hf O Hf O Hf Hf O O Hf Hf O O O O Hf O O Hf O O O O Hf Hf Hf O Hf O O O O O Hf O O O O O Hf O Hf Hf O Hf O O O Hf O Hf O O O O O Hf O O O O Lu Lu O O Gd O Lu Lu O O Lu O O O Lu Gd O O O", "tags": "10100011001001011011010010101011010110001111011001101101000110010101100012212221222112122222121212221112112111221111212111212122111122222121112111111111111111111111", "positions_angstrom": [[1.356, 1.537, 12.907], [5.356, 6.507, 5.798], [5.54, 1.574, 9.138], [4.18, 5.397, 5.637], [1.628, 4.806, 5.566], [1.114, 8.47, 7.732], [4.922, 2.246, 10.42], [5.425, 4.137, 12.975], [8.049, 5.33, 6.01], [6.78, 2.412, 8.463], [10.235, 1.583, 12.836], [6.089, 2.103, 5.946], [2.906, 4.525, 7.862], [6.184, 4.962, 15.325], [0.042, 10.028, 5.934], [7.987, 4.78, 13.441], [4.546, 8.588, 18.04], [6.75, 5.894, 5.205], [2.858, 5.584, 9.13], [5.85, 9.589, 12.015], [1.043, 8.726, 6.14], [5.461, 8.084, 9.743], [2.514, 9.02, 5.581], [9.442, 9.755, 8.266], [0.444, 1.714, 9.454], [4.476, 9.098, 7.484], [3.59, 9.656, 10.593], [7.927, 3.803, 6.518], [2.192, 2.649, 12.175], [8.487, 1.21, 6.715], [0.167, 4.694, 10.36], [0.899, 9.059, 10.264], [0.017, 8.71, 8.89], [10.322, 4.868, 11.929], [3.513, 2.834, 5.925], [0.627, 8.205, 15.837], [9.084, 0.914, 11.848], [0.571, 7.324, 5.48], [4.574, 1.642, 6.298], [4.758, 7.742, 8.318], [6.371, 5.208, 13.633], [9.688, 1.134, 10.32], [5.992, 0.078, 9.586], [1.322, 8.545, 17.316], [0.358, 5.767, 5.919], [0.632, 3.246, 9.848], [1.662, 10.439, 12.279], [5.62, 6.753, 7.381], [9.351, 6.058, 8.445], [1.359, 5.689, 9.866], [9.229, 4.962, 9.606], [4.083, 9.208, 5.904], [3.824, 5.121, 10.292], [9.503, 5.471, 13.205], [9.804, 0.37, 7.138], [9.614, 7.437, 9.256], [4.896, 7.964, 5.179], [0.142, 5.61, 7.54], [4.504, 1.344, 7.902], [9.06, 9.796, 12.208], [4.405, 1.704, 14.183], [0.369, 1.413, 7.842], [4.37, 0.25, 5.48], [3.138, 2.017, 15.107], [9.456, 5.36, 5.183], [9.342, 7.092, 13.025], [3.315, 7.041, 8.485], [2.08, 10.144, 10.691], [5.236, 9.512, 10.529], [8.207, 6.273, 7.331], [3.06, 4.377, 6.238], [7.349, 2.369, 6.927], [4.435, 4.798, 16.342], [9.954, 5.15, 23.765], [6.458, 7.956, 23.82], [8.244, 10.136, 19.649], [1.208, 9.108, 23.389], [9.956, 10.4, 23.766], [8.205, 3.857, 23.394], [2.682, 8.877, 19.661], [1.206, 7.638, 21.998], [1.205, 5.113, 21.807], [2.955, 5.15, 23.76], [2.984, 3.688, 15.403], [10.025, 8.935, 19.661], [2.956, 1.274, 22.29], [9.888, 0.984, 20.158], [8.208, 9.107, 23.393], [6.453, 2.707, 23.821], [6.455, 1.271, 22.296], [1.206, 3.858, 23.388], [8.204, 2.386, 22.007], [7.677, 1.547, 12.196], [2.957, 6.524, 22.29], [8.183, 4.876, 19.674], [4.715, 10.363, 21.808], [8.275, 0.977, 18.035], [2.957, 7.96, 23.816], [4.712, 5.114, 21.809], [4.707, 3.857, 23.391], [3.027, 6.232, 20.01], [6.784, 1.118, 20.185], [1.124, 10.175, 19.739], [8.207, 7.637, 22.004], [8.279, 8.849, 17.798], [9.879, 6.238, 20.152], [8.205, 5.11, 21.81], [2.944, 7.351, 18.174], [9.88, 7.348, 18.34], [2.984, 2.084, 18.41], [4.709, 7.638, 22.002], [9.954, 1.271, 22.293], [2.921, 0.895, 20.133], [9.974, 3.737, 19.729], [8.003, 3.52, 17.952], [6.415, 3.687, 19.929], [8.206, 10.361, 21.811], [6.505, 2.207, 18.562], [6.456, 5.148, 23.767], [1.494, 7.852, 14.54], [1.48, 3.538, 18.057], [7.07, 9.611, 14.582], [1.205, 10.363, 21.806], [10.027, 2.344, 18.276], [9.959, 7.959, 23.816], [4.548, 9.9, 19.663], [4.71, 9.108, 23.391], [1.204, 2.386, 21.999], [1.304, 4.776, 19.737], [8.252, 6.169, 18.135], [10.145, 3.042, 16.435], [1.092, 6.107, 18.266], [6.458, 6.521, 22.294], [4.707, 2.388, 22.001], [9.956, 6.522, 22.292], [6.457, 10.398, 23.769], [2.958, 10.4, 23.759], [7.515, 1.714, 15.324], [2.954, 2.71, 23.814], [6.448, 9.103, 19.827], [4.733, 4.833, 19.734], [3.087, 3.649, 19.931], [9.957, 2.709, 23.818], [10.189, 6.942, 16.312], [10.189, 4.888, 14.541], [6.295, 0.95, 13.648], [1.063, 4.854, 16.188], [1.838, 0.975, 9.851], [6.223, 6.735, 13.291], [6.483, 7.544, 18.324], [2.928, 6.11, 16.426], [3.992, 3.568, 11.598], [8.368, 10.314, 16.043], [4.867, 0.941, 18.459], [3.189, 1.419, 16.579], [0.252, 8.781, 13.099], [4.819, 5.993, 18.03], [10.145, 9.408, 15.209], [6.456, 6.22, 20.147], [7.366, 8.403, 12.913], [8.321, 3.681, 15.564], [1.74, 1.47, 14.468], [1.102, 0.999, 18.244], [4.748, 3.448, 17.853]]}, "structure_after_r2SCAN": {"cell_angstrom": [10.5, 10.5, 29.0], "elements": "Si Si Si O O O O O Si O O O O O O O O O Si O Si O O O Si O O O O O Si O Si O O Si Si O Si Si Si O O O Si O O O Si O O Si O Si Si O O O O O O O O Si O O O Si Si O Si Si Hf O O Hf Hf O Hf O O O O O O Hf O Hf O Hf Hf O O Hf Hf O O O O Hf O O Hf O O O O Hf Hf Hf O Hf O O O O O Hf O O O O O Hf O Hf Hf O Hf O O O Hf O Hf O O O O O Hf O O O O Lu Lu O O Gd O Lu Lu O O Lu O O O Lu Gd O O O", "tags": "10100011001001011011010010101011010110001111011001101101000110010101100012212221222112122222121212221112112111221111212111212122111122222121112111111111111111111111", "positions_angstrom": [[1.446, 1.446, 12.849], [5.356, 6.507, 5.798], [5.535, 1.601, 9.137], [4.18, 5.397, 5.637], [1.628, 4.806, 5.566], [1.114, 8.47, 7.732], [4.95, 2.329, 10.404], [5.475, 4.22, 13.428], [8.049, 5.33, 6.01], [6.78, 2.412, 8.463], [10.314, 1.516, 12.972], [6.089, 2.103, 5.946], [2.906, 4.525, 7.862], [6.95, 5.024, 15.202], [0.042, 10.028, 5.934], [8.251, 4.558, 13.027], [5.266, 8.116, 17.302], [6.75, 5.894, 5.205], [2.926, 5.556, 9.151], [6.016, 9.489, 11.952], [1.043, 8.726, 6.14], [5.538, 8.063, 9.706], [2.514, 9.02, 5.581], [9.442, 9.755, 8.266], [0.587, 1.745, 9.4], [4.476, 9.098, 7.484], [3.673, 9.601, 10.577], [7.927, 3.803, 6.518], [2.164, 2.652, 12.125], [8.487, 1.21, 6.715], [0.304, 4.672, 10.195], [0.998, 9.028, 10.209], [0.017, 8.71, 8.89], [10.616, 4.654, 11.776], [3.513, 2.834, 5.925], [1.391, 7.978, 15.26], [9.265, 0.84, 11.871], [0.571, 7.324, 5.48], [4.574, 1.642, 6.298], [4.758, 7.742, 8.318], [6.806, 5.183, 13.556], [9.89, 1.246, 10.398], [6.003, 0.11, 9.596], [2.162, 8.253, 16.708], [0.358, 5.767, 5.919], [0.815, 3.291, 9.601], [1.695, 10.451, 12.103], [5.62, 6.753, 7.381], [9.351, 6.058, 8.445], [1.408, 5.773, 9.788], [9.288, 4.956, 9.603], [4.083, 9.208, 5.904], [3.796, 5.022, 10.379], [9.751, 5.317, 12.956], [9.804, 0.37, 7.138], [9.6, 7.446, 9.274], [4.896, 7.964, 5.179], [0.142, 5.61, 7.54], [4.504, 1.344, 7.902], [9.35, 9.707, 12.028], [4.569, 1.566, 13.325], [0.369, 1.413, 7.842], [4.37, 0.25, 5.48], [3.534, 1.711, 14.556], [9.456, 5.36, 5.183], [9.602, 6.93, 12.717], [3.315, 7.041, 8.485], [2.191, 10.152, 10.566], [5.316, 9.479, 10.505], [8.207, 6.273, 7.331], [3.06, 4.377, 6.238], [7.349, 2.369, 6.927], [4.987, 4.415, 15.589], [10.715, 4.56, 23.019], [7.218, 7.366, 23.074], [8.981, 9.606, 18.954], [1.968, 8.518, 22.644], [10.717, 9.81, 23.02], [8.966, 3.267, 22.648], [3.482, 8.352, 19.026], [1.967, 7.048, 21.253], [1.965, 4.523, 21.061], [3.716, 4.56, 23.015], [3.361, 3.332, 14.862], [10.781, 8.43, 18.961], [3.717, 0.684, 21.545], [10.693, 0.442, 19.441], [8.969, 8.517, 22.648], [7.214, 2.117, 23.075], [7.216, 0.681, 21.55], [1.966, 3.268, 22.643], [8.964, 1.796, 21.262], [7.833, 1.37, 12.34], [3.718, 5.934, 21.545], [8.905, 4.316, 18.961], [5.475, 9.773, 21.062], [9.131, 0.466, 17.381], [3.718, 7.37, 23.07], [5.472, 4.524, 21.063], [5.467, 3.267, 22.645], [3.726, 5.685, 19.344], [7.526, 0.556, 19.398], [1.908, 9.646, 18.97], [8.967, 7.047, 21.259], [8.997, 8.334, 17.113], [10.624, 5.702, 19.452], [8.966, 4.52, 21.065], [3.677, 6.883, 17.522], [10.584, 6.859, 17.692], [3.753, 1.597, 17.714], [5.469, 7.048, 21.257], [10.714, 0.681, 21.548], [3.666, 0.364, 19.408], [10.733, 3.222, 19.053], [8.793, 2.996, 17.332], [7.111, 3.122, 19.123], [8.966, 9.771, 21.065], [7.236, 1.655, 17.704], [7.216, 4.558, 23.022], [2.097, 7.73, 13.84], [2.196, 3.066, 17.364], [7.466, 9.256, 14.272], [1.965, 9.773, 21.061], [10.82, 1.852, 17.61], [10.72, 7.369, 23.071], [5.334, 9.375, 18.935], [5.47, 8.518, 22.646], [1.964, 1.796, 21.254], [2.05, 4.274, 19.027], [9.047, 5.609, 17.418], [10.781, 2.634, 15.786], [1.81, 5.658, 17.588], [7.218, 5.931, 21.549], [5.467, 1.798, 21.256], [10.716, 5.932, 21.547], [7.217, 9.808, 23.024], [3.718, 9.81, 23.014], [7.587, 1.305, 15.363], [3.715, 2.12, 23.069], [7.204, 8.532, 19.045], [5.463, 4.273, 18.983], [3.823, 3.102, 19.223], [10.717, 2.119, 23.072], [11.009, 6.676, 15.71], [10.421, 4.727, 14.285], [6.415, 0.544, 13.607], [1.628, 4.505, 15.632], [1.972, 0.955, 9.698], [6.633, 6.628, 12.973], [7.175, 6.934, 17.484], [3.546, 5.753, 15.7], [4.086, 3.48, 11.786], [8.956, 9.827, 15.568], [5.572, 0.463, 17.781], [4.101, 0.966, 15.84], [0.598, 8.517, 12.637], [5.358, 5.518, 17.366], [10.767, 9.129, 14.764], [7.203, 5.646, 19.382], [7.69, 8.268, 12.505], [8.838, 3.189, 15.078], [2.023, 1.172, 14.296], [1.909, 0.538, 17.52], [5.416, 3.012, 17.087]]}, "run_times": ["melt and quench of 2 cells with the learned potential PET-MAD, 64 runs (164 atoms): 4,223 to 5,994 s each on 4 vCPUs (AMD EPYC).", "r²SCAN relaxation in VASP, 128 runs (164 atoms): 2,207 to 19,687 s each on 16 vCPUs (AMD EPYC, Intel Xeon).", "HSE06 single point in VASP, 4 runs (164 atoms): 1,446 to 2,193 s each on 16 vCPUs (AMD EPYC)."]}